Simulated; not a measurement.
{"formula": "CuAu2Zn", "space_group": "I4/mmm", "property": "Bader charges", "method": {"name": "r²SCAN, with Bader's analysis of the density", "program": "our DFT code", "known_error": "In our tests on over 100 crystals, our DFT code's and VASP's mean charges of an element differed by 0.01 e in the median, and by about 0.3 e at most, in perchlorates, where our DFT code's match a calculation with all the electrons."}, "notes": ["A Bader charge is not an oxidation state: in a salt it's usually smaller, and in an alloy it also counts how the atoms share the space.", "Our own script averages the atoms' charges, and gives any maximum of the density on a bond between two like atoms of a non-metal or metalloid to those atoms.", "Electrons between the atoms, as in an electride, count as an atom's unless the density has a maximum there.", "The values leave out spin–orbit coupling."], "structure": {"cell": {"a": 4.441, "c": 6.089}, "sites": [["Cu", "2a", 0, 0, 0], ["Au", "4d", 0, 0.5, 0.25], ["Zn", "2b", 0, 0, 0.5]], "relaxed_in": "r²SCAN", "starting_structure": "a calculated one from the Open Quantum Materials Database"}, "values": {"mean_charges_e": {"Cu": 0.35, "Au": -0.5, "Zn": 0.66}, "mean_basin_volumes_Å3": {"Cu": 11.2, "Au": 19.0, "Zn": 10.9}}, "ground_state": {"method": "r²SCAN", "program": "our DFT code", "energy_above_hull_meV_per_atom": 0, "magnetic_order": "none"}, "run_times": {"this_property": ["Our DFT code, r²SCAN single point with Bader charges (4 atoms, 15×15×15 k-mesh): 22 s on 4 vCPUs (AMD EPYC)."]}}